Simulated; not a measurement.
{"formula": "CrNiPd2", "space_group": "P4/mmm", "property": "magnetocrystalline anisotropy and orbital moments", "method": {"name": "r²SCAN with spin–orbit coupling, in the projected form, by second variation, summed by tetrahedra", "program": "dft", "known_error": "On 20 ferromagnetic metals in our tests, given their measured structures and orders, it had the measured easy direction for 16 and the anisotropy constant within a factor of two for 10, but another order can reverse its sign. r²SCAN has no unique form for spins that can tilt. On 60 random magnets with small cells, in the DFT code but with smearing, older PAW data and coarser k-meshes, the spin–orbit part in its multicollinear form, which we trust less, differed from the projected form's by a median of 21%, and had the other sign for 6. In the projected form, second variation came within 10% of self-consistent runs for 56 of the 58 of those that had both."}, "notes": ["The anisotropy is for 0 K, and includes the dipolar energy. We haven't tested the orbital moments against measurements.", "The remaining notes are on the crystal's structure and ground state.", "r²SCAN puts the magnetic metals Cr, Fe and Co too low in energy beside many of their compounds, so one that has been made can seem unstable, most of all where that element is among its competing phases.", "r²SCAN can give a metal moments that are too large, or that the real one lacks, and can choose the wrong order."], "caution": "Some of these results are doubtful; see the notes after them.", "structure": {"cell": {"a": 3.866, "c": 3.66}, "sites": [["Cr", "1a", 0, 0, 0], ["Ni", "1c", 0.5, 0.5, 0], ["Pd", "2e", 0, 0.5, 0.5]], "relaxed_in": "r²SCAN", "starting_structure": "a calculated one from the Alexandria database"}, "values": {"anisotropy_constant_MJ_per_m3": 0.0098, "anisotropy_energy_meV_per_magnetic_atom": 0.0017, "easy_axis": "c", "direction_is_clear_of_the_k_point_error": false, "spin_magnetisation_T": 0.15, "orbital_moments_μB": {"spins along c": {"Cr": 0.011, "Ni": 0.055, "Pd": 0.008}, "spins along a": {"Cr": 0.009, "Ni": 0.062, "Pd": 0.007}}}, "ground_state": {"method": "r²SCAN", "program": "dft", "energy_above_hull_meV_per_atom": 57, "magnetic_order": "ferrimagnetic"}, "notes_on_the_results": {"notes": ["In the calculated order, spins are opposed in half of the Cr–Ni pairs at 2.73 Å and in all of the Cr–Cr pairs at 3.66 Å. The real crystal's pattern can be another.", "Spin–orbit coupling is added to the collinear state by second variation. In r²SCAN the spin moments within atomic spheres are Cr 3.29 and −3.33; Ni 0.65; Pd 0.08 μB. The magnetic atoms are taken to be those of Cr and Ni.", "The easy axis comes out as c. Spins at right angles to it, along a, cost 0.0017 meV per magnetic atom more, so K = 0.010 MJ/m³, to within about 0.051 from the k-points and how they are summed. K is too near its error, so which direction is easier isn't settled.", "In meV per magnetic atom, the energy along a less that along c is made of +0.0091 from spin–orbit coupling in second variation with smearing, −0.0042 from removing the smearing and −0.0033 from the dipolar fields between the atoms (without a sample's shape). Half the change in each element's spin–orbit energy is Cr −0.0525, Ni +0.0802, Pd −0.0212. That splits what two elements cause together equally between them, and would add up to the first part if second order were exact.", "Orbital moments are means over a site's atoms, projected on orthogonalised (Löwdin) atomic orbitals, in second variation, and positive where parallel to the atom's spin.", "The anisotropy field 2|K|/M would be 0.164 T and the hardness 0.74, but no field, magnetic hardness or energy product is given as a value, since K's sign isn't settled.", "The elements' parts nearly cancel, so second variation may be far off a self-consistent result.", "The dipolar part is summed over the spin density of the run without spin–orbit coupling. It leaves out each atom's field on itself, taking an atom to be all the points that lie nearest to it. With touching spheres as the atoms, it would be −0.0035 meV per magnetic atom, in place of −0.0033.", "In its projected form, r²SCAN sees the spin density only along the direction that is being tested, so a tilt of the spins away from that direction has no exchange field.", "The finest k-mesh has 2,744 points. The directions' energies are summed on it by tetrahedra, which have no smearing but converge more slowly with the k-mesh. The density, the spin and orbital moments and the elements' shares have a Gaussian smearing of 0.1 eV. The PAW data and the cutoff, of 528 eV, are the defaults of the DFT code."]}, "run_times": {"this_property": ["r²SCAN single point (8 atoms, 7×7×7 k-mesh, spin-polarised): 21 s on 4 vCPUs (Intel Xeon).", "NumPy and SciPy, dipolar sum over the spin density: 4 s on 4 vCPUs (Intel Xeon).", "r²SCAN single point with force-theorem magnetic anisotropy, continued from the converged state (8 atoms, 7×7×7 k-mesh, 14×14×14 k-mesh for the non-self-consistent bands, spin-polarised): 2.9 min on 4 vCPUs (Intel Xeon).", "Together these used 13 vCPU-minutes."]}}